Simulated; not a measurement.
{"series": "Ions by the loss of X from GeEt2X, in the gas", "what_changes": "the ligand X", "about": "These values are gathered from the members' own records, and the series may have further members that aren't given here. A pair of members is compared in the methods that have both. The methods disagree on it if two put it in opposite orders, each by more than any stated margin, and it's otherwise too close to tell if one is within that margin. Signs are counted likewise. A percentage is null where the mean size is within the margin. Agreement between methods doesn't show that they're right.", "quantities": [{"quantity": "the threshold at 0 K of dissociative attachment, with the electron on what is lost, in eV", "methods_and_checks": ["A threshold is the least energy that an electron has to bring for the parts at rest, with no barrier or resonance calculated, and a negative one means that the step gives out energy. Single points in PySCF, in a triple-zeta basis with diffuse functions (quadruple zeta for CCSD(T)), on ωB97X-D3(BJ) structures, with a shared spin–orbit shift and, unless the value is vertical, zero-point energy. A member may never have been made. Each ion has the lowest form that any start reached. Other isomers weren't searched for, and may lie lower. Thresholds of attachment aren't checked against measurements."], "members": [{"member": "e⁻ + GeHEt2 → GeEt2 + H⁻ (X = H)", "ωB97M-V": 1.5, "PBE0-D3(BJ)": 1.75, "r²SCAN-D4": 1.78, "B2GP-PLYP-D3(BJ)": 1.77, "CCSD(T)": 1.61}, {"member": "e⁻ + GeEt3 → GeEt2 + C2H5⁻ (X = Et)", "ωB97M-V": 2.12, "PBE0-D3(BJ)": 2.35, "r²SCAN-D4": 2.34, "B2GP-PLYP-D3(BJ)": 2.28, "CCSD(T)": 2.19}], "agreement": {"margin": 0.05, "all methods": {"on_each_member's_sign": {"agree": 2, "disagree": 0}, "on_each_pair's_order": {"agree": 1, "disagree": 0}}, "PBE0-D3(BJ) against ωB97M-V": {"on_each_member's_sign": {"agree": 2, "disagree": 0}, "on_each_pair's_order": {"agree": 1, "disagree": 0}, "mean_difference": 0.24, "mean_absolute_difference_as_percent_of_the_mean_size": 13.3, "mean_absolute_difference_in_changes_between_members_as_percent_of_their_mean_size": 3.2}, "r²SCAN-D4 against ωB97M-V": {"on_each_member's_sign": {"agree": 2, "disagree": 0}, "on_each_pair's_order": {"agree": 1, "disagree": 0}, "mean_difference": 0.25, "mean_absolute_difference_as_percent_of_the_mean_size": 13.8, "mean_absolute_difference_in_changes_between_members_as_percent_of_their_mean_size": 9.7}, "B2GP-PLYP-D3(BJ) against ωB97M-V": {"on_each_member's_sign": {"agree": 2, "disagree": 0}, "on_each_pair's_order": {"agree": 1, "disagree": 0}, "mean_difference": 0.215, "mean_absolute_difference_as_percent_of_the_mean_size": 11.9, "mean_absolute_difference_in_changes_between_members_as_percent_of_their_mean_size": 17.7}, "CCSD(T) against ωB97M-V": {"on_each_member's_sign": {"agree": 2, "disagree": 0}, "on_each_pair's_order": {"agree": 1, "disagree": 0}, "mean_difference": 0.09, "mean_absolute_difference_as_percent_of_the_mean_size": 5.0, "mean_absolute_difference_in_changes_between_members_as_percent_of_their_mean_size": 6.5}}}, {"quantity": "the threshold at 0 K of dissociative ionisation, in eV", "methods_and_checks": ["A threshold is the least energy that an electron has to bring for the parts at rest, with no barrier or resonance calculated, and a negative one means that the step gives out energy. Single points in PySCF, in a triple-zeta basis with diffuse functions (quadruple zeta for CCSD(T)), on ωB97X-D3(BJ) structures, with a shared spin–orbit shift and, unless the value is vertical, zero-point energy. A member may never have been made. Each ion has the lowest form that any start reached. Other isomers weren't searched for, and may lie lower. The check that follows covers only the members that are marked as within it. On 16 measured thresholds of dissociative ionisation (of halomethanes, three hydrides and three carbonyls), ωB97M-V is off by a mean of 0.25 eV (2.1%), which passes the limit of 3% that was set beforehand, as do its trends."], "members": [{"member": "e⁻ + GeHEt2 → GeEt2⁺ + H + 2 e⁻ (X = H)", "ωB97M-V": 9.83, "PBE0-D3(BJ)": 9.76, "r²SCAN-D4": 9.87, "B2GP-PLYP-D3(BJ)": 9.81, "CCSD(T)": 10.02}, {"member": "e⁻ + GeEt3 → GeEt2⁺ + C2H5 + 2 e⁻ (X = Et)", "ωB97M-V": 9.45, "PBE0-D3(BJ)": 9.39, "r²SCAN-D4": 9.31, "B2GP-PLYP-D3(BJ)": 9.47, "CCSD(T)": 9.66}], "agreement": {"margin": 0.05, "all methods": {"on_each_member's_sign": {"agree": 2, "disagree": 0}, "on_each_pair's_order": {"agree": 1, "disagree": 0}}, "PBE0-D3(BJ) against ωB97M-V": {"on_each_member's_sign": {"agree": 2, "disagree": 0}, "on_each_pair's_order": {"agree": 1, "disagree": 0}, "mean_difference": -0.065, "mean_absolute_difference_as_percent_of_the_mean_size": 0.7, "mean_absolute_difference_in_changes_between_members_as_percent_of_their_mean_size": 2.6}, "r²SCAN-D4 against ωB97M-V": {"on_each_member's_sign": {"agree": 2, "disagree": 0}, "on_each_pair's_order": {"agree": 1, "disagree": 0}, "mean_difference": -0.05, "mean_absolute_difference_as_percent_of_the_mean_size": 0.9, "mean_absolute_difference_in_changes_between_members_as_percent_of_their_mean_size": 47.4}, "B2GP-PLYP-D3(BJ) against ωB97M-V": {"on_each_member's_sign": {"agree": 2, "disagree": 0}, "on_each_pair's_order": {"agree": 1, "disagree": 0}, "mean_difference": 0.0, "mean_absolute_difference_as_percent_of_the_mean_size": 0.2, "mean_absolute_difference_in_changes_between_members_as_percent_of_their_mean_size": 10.5}, "CCSD(T) against ωB97M-V": {"on_each_member's_sign": {"agree": 2, "disagree": 0}, "on_each_pair's_order": {"agree": 1, "disagree": 0}, "mean_difference": 0.2, "mean_absolute_difference_as_percent_of_the_mean_size": 2.1, "mean_absolute_difference_in_changes_between_members_as_percent_of_their_mean_size": 5.3}}}, {"quantity": "the threshold at 0 K of dissociative attachment, with the electron on what remains, in eV", "methods_and_checks": ["A threshold is the least energy that an electron has to bring for the parts at rest, with no barrier or resonance calculated, and a negative one means that the step gives out energy. Single points in PySCF, in a triple-zeta basis with diffuse functions (quadruple zeta for CCSD(T)), on ωB97X-D3(BJ) structures, with a shared spin–orbit shift and, unless the value is vertical, zero-point energy. A member may never have been made. Each ion has the lowest form that any start reached. Other isomers weren't searched for, and may lie lower. Thresholds of attachment aren't checked against measurements."], "members": [{"member": "e⁻ + GeHEt2 → GeEt2⁻ + H (X = H)", "ωB97M-V": 1.69, "PBE0-D3(BJ)": 1.66, "r²SCAN-D4": 1.66, "B2GP-PLYP-D3(BJ)": 1.69, "CCSD(T)": 1.68}, {"member": "e⁻ + GeEt3 → GeEt2⁻ + C2H5 (X = Et)", "ωB97M-V": 1.31, "PBE0-D3(BJ)": 1.29, "r²SCAN-D4": 1.1, "B2GP-PLYP-D3(BJ)": 1.35, "CCSD(T)": 1.32}], "agreement": {"margin": 0.05, "all methods": {"on_each_member's_sign": {"agree": 2, "disagree": 0}, "on_each_pair's_order": {"agree": 1, "disagree": 0}}, "PBE0-D3(BJ) against ωB97M-V": {"on_each_member's_sign": {"agree": 2, "disagree": 0}, "on_each_pair's_order": {"agree": 1, "disagree": 0}, "mean_difference": -0.025, "mean_absolute_difference_as_percent_of_the_mean_size": 1.7, "mean_absolute_difference_in_changes_between_members_as_percent_of_their_mean_size": 2.6}, "r²SCAN-D4 against ωB97M-V": {"on_each_member's_sign": {"agree": 2, "disagree": 0}, "on_each_pair's_order": {"agree": 1, "disagree": 0}, "mean_difference": -0.12, "mean_absolute_difference_as_percent_of_the_mean_size": 8.0, "mean_absolute_difference_in_changes_between_members_as_percent_of_their_mean_size": 47.4}, "B2GP-PLYP-D3(BJ) against ωB97M-V": {"on_each_member's_sign": {"agree": 2, "disagree": 0}, "on_each_pair's_order": {"agree": 1, "disagree": 0}, "mean_difference": 0.02, "mean_absolute_difference_as_percent_of_the_mean_size": 1.3, "mean_absolute_difference_in_changes_between_members_as_percent_of_their_mean_size": 10.5}, "CCSD(T) against ωB97M-V": {"on_each_member's_sign": {"agree": 2, "disagree": 0}, "on_each_pair's_order": {"agree": 1, "disagree": 0}, "mean_difference": 0.0, "mean_absolute_difference_as_percent_of_the_mean_size": 0.7, "mean_absolute_difference_in_changes_between_members_as_percent_of_their_mean_size": 5.3}}}]}